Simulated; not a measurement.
{"formula": "Y6AmO12", "space_group": "R-3", "property": "Bader charges", "method": {"name": "r²SCAN, with Bader's analysis of the density", "program": "our DFT code", "known_error": "In our tests on over 100 crystals, our DFT code's and VASP's mean charges of an element differed by 0.01 e in the median, and by about 0.3 e at most, in perchlorates, where our DFT code's match a calculation with all the electrons."}, "notes": ["Sites are numbered by element in the order of the structure's list, and are given only where an element's atoms differ by 0.05 e or more.", "A Bader charge is not an oxidation state: in a salt it's usually smaller, and in an alloy it also counts how the atoms share the space.", "Our own script averages the atoms' charges, and gives any maximum of the density on a bond between two like atoms of a non-metal or metalloid to those atoms.", "The values leave out spin–orbit coupling.", "The remaining notes are on the crystal's structure and ground state.", "Nearly all the compounds of Am from which the hull is built are copies of like elements' compounds, so a missing competing phase is likelier than usual.", "A partly filled 5f shell has several states in r²SCAN, and a calculation can end in one that is up to 0.1 eV per atom above the lowest, with another gap and another ranking of the magnetic orders. In our tests against measurement, r²SCAN bound trivalent americium too weakly, by about 0.8 eV for each Am atom, and tetravalent by 0.4. So it can make americium divalent where it really isn't.", "r²SCAN puts the filled 5f levels of americium too high and the empty ones too low, so the real gap may be much wider than r²SCAN's, as it was by 1.5 to 2 eV in our tests of three dioxides.", "r²SCAN can choose the wrong magnetic order, or give one to a crystal that really has none."], "caution": "The crystal's structure or ground state is in some doubt; see the notes after the results.", "structure": {"cell": {"a": 9.89, "c": 9.399}, "sites": [["Y", "18f", 0.0393, 0.2523, 0.642], ["Am", "3a", 0, 0, 0], ["O", "18f", 0.0312, 0.2219, 0.3992], ["O", "18f", 0.0398, 0.1968, 0.8875]], "relaxed_in": "r²SCAN", "starting_structure": "a guess, made by putting other elements into another crystal's structure, with its cell estimated from like compounds, by learned potentials and a fit to DFT's volumes"}, "values": {"mean_charges_e": {"Y": 2.24, "Am": 2.52, "O": -1.33}, "charges_of_unlike_sites_e": {"O1": -1.45, "O2": -1.21}, "mean_basin_volumes_Å3": {"Y": 12.5, "Am": 13.9, "O": 14.7}}, "ground_state": {"method": "r²SCAN", "program": "our DFT code", "energy_above_hull_meV_per_atom": 0, "magnetic_order": "ferromagnetic", "kind_of_order_is_decided_in_this_method": false}, "notes_on_the_results": {"notes": ["The remaining notes are on the crystal's structure and ground state.", "The ground state's moments on americium are the spins alone, without the orbital moments that spin–orbit coupling brings. The real moments on americium, and their order, may be quite different, or they may vanish.", "The magnetic order is undecided, since the lowest states are too close to rank with confidence.", "The gap depends on the order: in r²SCAN and on the same k-points, another state, with opposed spins and no net moment, has a gap that is 0.13 eV wider."]}, "run_times": {"this_property": ["Our DFT code, r²SCAN single point with Bader charges (19 atoms, 160 k-points, spin-polarised): 32 s on 16 vCPUs (Intel Xeon)."]}}